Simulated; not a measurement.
{"formula": "CaYCuSe2S", "space_group": "Cmcm", "property": "electric field gradients and quadrupole couplings", "method": {"name": "r²SCAN", "program": "dft", "known_error": "In our tests on 74 crystals, 83 quadrupole couplings of various elements lay typically 10% from the measured ones, and within 25% four times in five, though small ones can be far off."}, "notes": ["The gradients are for atoms at rest. Vzz is the tensor's principal value of largest size. A coupling is the size of eQVzz/h, for the isotope's tabulated quadrupole moment Q (Stone, IAEA, INDC(NDS)-0833, 2021).", "The remaining notes are on the crystal's structure and ground state.", "r²SCAN puts Cu's and Ag's filled d levels too high, so such a compound's gap is typically 0.6 to 1.1 eV too narrow, and can close."], "caution": "Some of these results are doubtful; see the notes after them.", "values": {"sites": {"Ca": {"Vzz_1e21_V_per_m2": -1.36, "asymmetry": 0.87, "isotope": "43Ca", "quadrupole_coupling_size_MHz": 1.34, "highest_NQR_line_MHz": 0.264}, "Y": {"Vzz_1e21_V_per_m2": 0.89, "asymmetry": 0.11}, "Cu": {"Vzz_1e21_V_per_m2": 0.24, "asymmetry": 0.2, "Vzz_axis": "along a", "isotope": "63Cu", "quadrupole_coupling_size_MHz": 1.27, "highest_NQR_line_MHz": 0.639}, "Se": {"Vzz_1e21_V_per_m2": 8.9, "asymmetry": 0.24}, "S": {"Vzz_1e21_V_per_m2": 4.52, "asymmetry": 0.75, "isotope": "33S", "quadrupole_coupling_size_MHz": 7.59, "highest_NQR_line_MHz": 4.13}}}, "structure": {"cell": {"a": 3.955, "b": 12.994, "c": 10.314}, "sites": [["Ca", "4c", 0, 0.2578, 0.25], ["Y", "4a", 0, 0, 0], ["Cu", "4c", 0, 0.5211, 0.25], ["Se", "8f", 0, 0.3546, 0.5721], ["S", "4c", 0, 0.92, 0.25]], "relaxed_in": "r²SCAN", "starting_structure": "a calculated one from the Open Quantum Materials Database"}, "ground_state": {"method": "r²SCAN", "program": "dft", "energy_above_hull_meV_per_atom": 1, "magnetic_order": "none"}, "notes_on_the_results": {"notes": ["By Löwdin's projections, Cu's d orbitals hold 9.79 electrons, and dxy + dx²−y² − (dxz + dyz)/2 − dz² is −0.01, with z along the axis of Vzz. These counts move charge from anions to cations, so they compare only between sites with like neighbours, and to about 0.03 electron. A positive imbalance makes Vzz more positive, but uneven p orbitals, which aren't counted, often outweigh it.", "Where the asymmetry is near 1, Vzz's sign and axis say little."]}, "run_times": {"this_property": ["r²SCAN single point with electric field gradients (12 atoms, 180 k-points): 31 s on 4 vCPUs (AMD EPYC).", "r²SCAN single point (12 atoms, 180 k-points): 34 s on 4 vCPUs (AMD EPYC).", "Together these used 4.3 vCPU-minutes."]}}